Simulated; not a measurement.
{"title": "Sb(CH₃)₃(g) → Sb(CH₃)₂* + CH₃*, at two bonded surface atoms (bare In and bare Sb) on InSb(110)", "sort": "dissociative adsorption", "process": "epitaxy on InSb from the vapour, or its doping, pretreatment or contamination", "equation": "Sb(CH₃)₃(g) → Sb(CH₃)₂* + CH₃*", "surface": "InSb(110): unreconstructed, and the face of cleavage rather than the usual one of growth. It is clean. The site is two bonded surface atoms (In and Sb), which are bare. In the equation, * marks a group on the surface.", "molecules": ["trimethylantimony"], "series": [{"series": "dissociative adsorption, as the crystal changes (reaction: Sb(CH₃)₃(g) → Sb(CH₃)₂* + CH₃*; face: (110); cover of the other sites: none; site: two bonded surface atoms)", "what_changes": "the crystal", "here": "InSb, at two bonded surface atoms (bare In and bare Sb)"}, {"series": "dissociative adsorption, as the reaction changes (crystal: InSb; face: (110); cover of the other sites: none; at two bonded surface atoms (bare In and bare Sb))", "what_changes": "the reaction", "here": "Sb(CH₃)₃(g) → Sb(CH₃)₂* + CH₃*"}], "method": {"slab": "The slab has 5 atomic layers, and was built at the bulk's r²SCAN+rVV10 lattice constants. Its lowest layer is held, as is the underside's ending of H. The top's reconstruction and cover were chosen, and weren't tested against others. For this record DFT relaxed all but the 24 held atoms of the slab's 72 (In₃₀Sb₃₀H₁₂), in a periodic cell of 13.83 by 13.04 Å at 90° (1.80 nm²) that is 27.5 Å high.", "dft": "Plane-wave PAW DFT in our DFT code, with a cutoff of 510 eV (around which the plane waves fade out), a 2×2 mesh of k-points shifted from Γ by 0.5 and 0.5 of a step, Gaussian smearing of 0.02 eV and a dipole correction. Each gas is one molecule in a box, at the same cutoff. Structures were converged on r²SCAN+rVV10's own forces, to 0.03 eV/Å unless a doubt says otherwise, by our optimiser, in which a learned potential only chooses the next point. Each energy is then a single point with a search for lower electronic states, magnetic ones included. The values in HSE06-D3(BJ), rev-vdW-DF2 and RPBE are such single points on r²SCAN+rVV10's structures, and not those methods' own minima or saddles. RPBE has no dispersion term, so can put a state that dispersion binds, as it does a large adsorbed molecule, far too high.", "search": "Paths were searched with the potential PET-MAD (PET-MAD-S 1.6, learned from r²SCAN without spin), with D3(BJ) added. From 2 choices of reacting atoms it relaxed 109 poses with the bonds half made, tried to climb from 21 of them to saddles, and drove the bonds from 10 other starts, and found 6 paths, repeats included. The choices were of these sorts: Sb(CH₃)₂ goes to the In atom and CH₃ to the Sb atom; Sb(CH₃)₂ goes to the Sb atom and CH₃ to the In atom. 3 of the lowest paths were then tried in DFT. The record gives one that runs downhill from the gas if there is one, and otherwise the lowest, preferring those without side reactions. Each saddle has a negative curvature in DFT, and was followed down on both sides. A lower path, or another reaction altogether, may exist. Any barrier between the gas and the path's start wasn't searched for in DFT.", "zero_point_terms": "They are harmonic, from the vibrations of 19 atoms at and around the reacting bonds, with all the others held. Each is for r²SCAN+rVV10's own states, and needn't suit a method whose value is between others.", "warnings": "The optimiser's points go through the program's interface for dynamics, which can warn of a trajectory's energy whenever the search jumps to an unrelated structure. A real change of electronic state at a given structure shows against its single point, and is then listed as a doubt."}, "known_errors": ["This sort of step missed our check against measurements. Against 3 measured activation energies of hydrides' and HCl's sticking on Si(001) and Ge(001), with zero-point terms added and the lowest of our mechanisms for each, r²SCAN+rVV10 was off by 0.33 eV on average (98% of their mean size), and too low in each. On the same structures the error was 0.26 eV (77%) in HSE06-D3(BJ), 0.21 eV (62%) in rev-vdW-DF2, 0.19 eV (57%) in RPBE. An apparent activation energy of sticking is only a rough measure of the saddle's energy from the gas.", "In 94 random steps of this kind, a second search with two to four times the tries found a path more than 0.1 eV lower, or one with no barrier, in 6, where barriers averaged 1.0 eV. Six slower ones hadn't ended, and neither search can find a mechanism that wasn't among its routes.", "On our structures, mostly of non-metals, VASP's single points repeated 133 of r²SCAN+rVV10's barriers to 0.008 eV on average (1% of their mean size), and 159 reaction energies to 0.012 eV (1%). A finer k-mesh moved such values by under 0.01 eV on average (under 1%), and by 0.17 eV at most.", "Energies are electronic ones, extrapolated to no smearing, with no zero-point, thermal or entropy terms and no spin–orbit coupling. They hold for this slab and coverage, and the slab's size wasn't varied for this case."], "reacting_bonds": {"site_and_mechanism": "Sb(CH₃)₂ goes to the Sb atom and CH₃ to the In atom", "bonds_to_form": ["Sb73–Sb4", "C74–In8"], "bonds_to_break": ["Sb73–C74"]}, "outcome": "One saddle was found on the path.", "values": [{"quantity": "barrier", "definition": "The energy of the saddle less that of the path's start.", "eV": {"r²SCAN+rVV10": 1.79, "HSE06-D3(BJ)": 1.92, "rev-vdW-DF2": 1.6, "RPBE": 1.85}, "agreement": "The slab's 3 methods with dispersion span 0.32 eV, or 18% of r²SCAN+rVV10's value.", "zero_point_term_to_add_eV": {"r²SCAN+rVV10": -0.04}}, {"quantity": "saddle's energy from the gas", "definition": "The energy of the saddle less that of the reactants apart. It's negative where the saddle lies below the gas's level.", "eV": {"r²SCAN+rVV10": 0.82, "HSE06-D3(BJ)": 0.68, "rev-vdW-DF2": 0.82, "RPBE": 1.73}, "agreement": "The slab's 3 methods with dispersion agree on the sign, and span 0.14 eV, or 17% of r²SCAN+rVV10's value. RPBE, without dispersion, has the same sign as r²SCAN+rVV10.", "zero_point_term_to_add_eV": {"r²SCAN+rVV10": 0.01}}, {"quantity": "reverse barrier", "definition": "The energy of the saddle less that of the path's end.", "eV": {"r²SCAN+rVV10": 1.67, "HSE06-D3(BJ)": 1.86, "rev-vdW-DF2": 1.51, "RPBE": 1.56}, "agreement": "The slab's 3 methods with dispersion span 0.35 eV, or 21% of r²SCAN+rVV10's value.", "zero_point_term_to_add_eV": {"r²SCAN+rVV10": 0.0}}, {"quantity": "adsorption energy", "definition": "The energy of the path's start less that of the reactants apart. It's negative where the gas binds, before it reacts. Only places near the reacting sites were searched.", "eV": {"r²SCAN+rVV10": -0.97, "HSE06-D3(BJ)": -1.25, "rev-vdW-DF2": -0.78, "RPBE": -0.12}, "agreement": "The slab's 3 methods with dispersion agree on the sign, and span 0.47 eV, or 48% of r²SCAN+rVV10's value. RPBE, without dispersion, has the same sign as r²SCAN+rVV10.", "zero_point_term_to_add_eV": {"r²SCAN+rVV10": 0.05}}, {"quantity": "reaction energy", "definition": "The energy of the path's end less that of the reactants apart. It's negative where the step releases energy. The product is the minimum in which this path ends, and may not be the lowest.", "eV": {"r²SCAN+rVV10": -0.86, "HSE06-D3(BJ)": -1.19, "rev-vdW-DF2": -0.69, "RPBE": 0.17}, "agreement": "The slab's 3 methods with dispersion agree on the sign, and span 0.50 eV, or 58% of r²SCAN+rVV10's value. RPBE, without dispersion, has the opposite sign to r²SCAN+rVV10.", "zero_point_term_to_add_eV": {"r²SCAN+rVV10": 0.0}}, {"quantity": "reaction energy to the lowest product found", "definition": "The same equation's energy, to the lowest product of a separate search over sites and conformers, which a learned potential proposed and DFT relaxed. No path to that product was calculated. This case's series take this value. Its route or site, before it relaxed: Sb(CH₃)₂ goes to the Sb atom and CH₃ to the In atom. In it Sb4 is bonded to In7, In16, Sb73 and In8; In8 is bonded to C74, Sb5, Sb20 and Sb4; Sb73 is bonded to C82, C78 and Sb4; C74 is bonded to H75, H76, H77 and In8.", "eV": {"r²SCAN+rVV10": -0.94, "HSE06-D3(BJ)": -1.28, "rev-vdW-DF2": -0.78, "RPBE": 0.0}, "agreement": "The slab's 3 methods with dispersion agree on the sign, and span 0.50 eV, or 53% of r²SCAN+rVV10's value."}], "rate_constants": {"about": "log₁₀ of rates in s⁻¹ over one saddle at one site, by harmonic transition-state theory. Each takes its method's energies, and r²SCAN+rVV10's quantum vibrations of the atoms that the zero-point terms cover, with those under 50 cm⁻¹ raised to that. The spread is that of the methods with dispersion. It isn't the whole error, since tunnelling, other paths, anharmonic motion and the other atoms' entropy are left out. None is given where a barrier is too low for the theory, or from a molecule that the method binds by under 3kT. They haven't been checked against measurements, and aren't rates of growth or etching.", "tables": [{"of": "From the gas over the saddle. It's for a free site and an ideal gas at 1 Torr, and holds while adsorbed molecules mostly desorb again. None is given where they would mostly fill the site.", "rates": [{"celsius": 300, "log10_per_second": {"r²SCAN+rVV10": -7.4, "HSE06-D3(BJ)": -6.1, "rev-vdW-DF2": -7.4, "RPBE": -15.4}, "spread_in_decades": 1.3}, {"celsius": 400, "log10_per_second": {"r²SCAN+rVV10": -6.2, "HSE06-D3(BJ)": -5.1, "rev-vdW-DF2": -6.2, "RPBE": -13.0}, "spread_in_decades": 1.1}, {"celsius": 500, "log10_per_second": {"r²SCAN+rVV10": -5.3, "HSE06-D3(BJ)": -4.4, "rev-vdW-DF2": -5.3, "RPBE": -11.2}, "spread_in_decades": 0.9}]}, {"of": "From the path's start over the saddle. The molecule can desorb instead, so this doesn't rank gases by how readily they react.", "rates": [{"celsius": 300, "log10_per_second": {"r²SCAN+rVV10": -3.3, "HSE06-D3(BJ)": -4.5, "rev-vdW-DF2": -1.7, "RPBE": null}, "spread_in_decades": 2.8}, {"celsius": 400, "log10_per_second": {"r²SCAN+rVV10": -1.0, "HSE06-D3(BJ)": -2.0, "rev-vdW-DF2": 0.4, "RPBE": null}, "spread_in_decades": 2.4}, {"celsius": 500, "log10_per_second": {"r²SCAN+rVV10": 0.7, "HSE06-D3(BJ)": -0.2, "rev-vdW-DF2": 1.9, "RPBE": null}, "spread_in_decades": 2.1}]}, {"of": "Backwards from the path's end over the saddle.", "rates": [{"celsius": 300, "log10_per_second": {"r²SCAN+rVV10": -2.9, "HSE06-D3(BJ)": -4.6, "rev-vdW-DF2": -1.5, "RPBE": -1.9}, "spread_in_decades": 3.1}, {"celsius": 400, "log10_per_second": {"r²SCAN+rVV10": -0.7, "HSE06-D3(BJ)": -2.1, "rev-vdW-DF2": 0.5, "RPBE": 0.2}, "spread_in_decades": 2.6}, {"celsius": 500, "log10_per_second": {"r²SCAN+rVV10": 0.9, "HSE06-D3(BJ)": -0.3, "rev-vdW-DF2": 2.0, "RPBE": 1.7}, "spread_in_decades": 2.3}]}]}, "states": {"about": "All of these are r²SCAN+rVV10's, unless a key names another method. An atom's number is its place in the cell, and a bonded neighbour is any atom within about 1.3 times the sum of the covalent radii, which at a saddle can be a mere contact. Energies count from the surface before the step, with any arriving gas far away. An imaginary wavenumber is from DFT's curvature along a direction that the optimiser's model gave, so its size is a lower limit. A slab's gap and edges are those of the whole thin slab at its k-points, surface states and underside included, so they aren't the material's own. Those points omit Γ, so they can overstate even the slab's gap, and serve only to compare states. Where a molecule has no bound empty level, its LUMO is a state of its box. The dipole is the whole cell's, and is positive where its positive end is on top.", "in_order": [{"state": "the surface before the step", "is": "a minimum", "bonded_neighbours_Å": {"Sb4": "In7 2.81, In8 2.81, In16 2.84", "In8": "Sb20 2.80, Sb5 2.81, Sb4 2.81"}, "bader_charges_e": {"Sb4": -0.42, "In8": 0.47}, "gap_eV": {"r²SCAN+rVV10": 1.45, "HSE06-D3(BJ)": 1.76}, "band_edges_from_the_vacuum_eV": {"r²SCAN+rVV10": {"highest_filled": -5.04, "lowest_empty": -3.59}, "HSE06-D3(BJ)": {"highest_filled": -5.16, "lowest_empty": -3.4}}, "dipole_e_Å": 0.25}, {"state": "the arriving gas", "is": "a molecule of SbC₃H₉", "lengths_Å": {"Sb73–C74": 2.16}, "bonded_neighbours_Å": {"Sb73": "C82 2.16, C78 2.16, C74 2.16", "C74": "H77 1.09, H75 1.09, H76 1.09, Sb73 2.16"}, "bader_charges_e": {"Sb73": 1.08, "C74": -0.37}, "homo_lumo_gap_eV": {"r²SCAN+rVV10": 5.38, "HSE06-D3(BJ)": 5.57}}, {"state": "the path's start", "is": "a minimum", "energy_eV": -0.97, "lengths_Å": {"Sb73–Sb4": 4.08, "C74–In8": 4.32, "Sb73–C74": 2.14}, "bonded_neighbours_Å": {"Sb4": "In8 2.80, In16 2.82, In7 2.85", "In8": "Sb20 2.80, Sb4 2.80, Sb5 2.81", "Sb73": "C78 2.14, C74 2.14, C82 2.15, In7 2.99", "C74": "H75 1.09, H77 1.09, H76 1.09, Sb73 2.14"}, "bader_charges_e": {"Sb4": -0.46, "In8": 0.47, "Sb73": 1.1, "C74": -0.39, "sum over the atoms from the gas": 0.16}, "gap_eV": {"r²SCAN+rVV10": 1.47, "HSE06-D3(BJ)": 1.78}, "dipole_e_Å": 0.79, "other_bonds_since_the_reactants": "In7–Sb73 formed"}, {"state": "the saddle", "is": "a saddle", "energy_eV": 0.82, "lengths_Å": {"Sb73–Sb4": 3.55, "C74–In8": 2.31, "Sb73–C74": 3.05}, "angles_deg": {"C74–Sb73–Sb4": 91, "Sb73–C74–In8": 70}, "imaginary_wavenumber_per_cm": 79, "bonded_neighbours_Å": {"Sb4": "In16 2.81, In7 2.83, In8 2.91", "In8": "C74 2.31, Sb20 2.83, Sb5 2.89, Sb4 2.91, Sb73 3.14", "Sb73": "C82 2.16, C78 2.17, In8 3.14", "C74": "H76 1.08, H77 1.09, H75 1.09, In8 2.31"}, "bader_charges_e": {"Sb4": -0.4, "In8": 0.58, "Sb73": 0.9, "C74": -0.35, "sum over the atoms from the gas": -0.06}, "gap_eV": {"r²SCAN+rVV10": 0.59, "HSE06-D3(BJ)": 0.88}, "dipole_e_Å": 0.72}, {"state": "the path's end", "is": "a minimum", "energy_eV": -0.86, "lengths_Å": {"Sb73–Sb4": 2.84, "C74–In8": 2.18, "Sb73–C74": 4.89}, "bonded_neighbours_Å": {"Sb4": "In7 2.82, In16 2.85, In8 2.95, Sb73 2.84", "In8": "C74 2.18, Sb20 2.84, Sb5 2.84, Sb4 2.95", "Sb73": "C82 2.17, C78 2.17, Sb4 2.84", "C74": "H76 1.09, H77 1.09, H75 1.09, In8 2.18"}, "bader_charges_e": {"Sb4": -0.46, "In8": 0.75, "Sb73": 0.8, "C74": -0.36, "sum over the atoms from the gas": -0.28}, "gap_eV": {"r²SCAN+rVV10": 1.47, "HSE06-D3(BJ)": 1.79}, "dipole_e_Å": 0.43}]}, "structures": {"about": "Positions in Å of the reacting groups and the atoms that hold them, with the vacuum along +z. The slab is periodic in its plane, so two bonded atoms may be printed a cell apart. The minima and saddles are r²SCAN+rVV10's.", "the path's start": "Sb4 2.30 4.52 16.89; Sb5 6.93 4.54 16.92; In7 0.03 6.14 16.32; In8 4.62 5.90 16.11; In16 2.31 3.19 14.41; Sb20 4.61 8.06 14.33; Sb73 0.50 7.58 18.89; C74 2.56 7.69 19.46; H75 3.11 8.33 18.76; H76 2.63 8.10 20.47; H77 2.98 6.68 19.44; C78 -0.11 6.15 20.37; H79 0.34 5.19 20.13; H80 0.22 6.49 21.35; H81 -1.19 6.05 20.36; C82 -0.21 9.35 19.88; H83 0.15 9.32 20.90; H84 0.18 10.23 19.36; H85 -1.30 9.37 19.85", "the saddle": "Sb4 2.36 4.45 16.85; Sb5 6.82 4.48 16.92; In7 0.02 5.88 16.15; In8 4.60 6.30 16.64; In16 2.35 3.22 14.32; Sb20 4.59 8.00 14.36; Sb73 2.46 7.58 18.54; C74 5.49 7.71 18.24; H75 6.48 7.68 17.79; H76 5.13 8.74 18.24; H77 5.50 7.28 19.24; C78 2.44 6.09 20.11; H79 3.46 5.78 20.32; H80 2.02 6.56 21.00; H81 1.85 5.22 19.84; C82 3.25 9.01 19.96; H83 3.99 8.54 20.60; H84 3.65 9.89 19.47; H85 2.38 9.31 20.56", "the path's end": "Sb4 2.38 4.92 16.51; Sb5 6.92 4.54 16.97; In7 -0.18 6.03 16.07; In8 4.86 6.48 16.76; In16 2.31 3.10 14.33; Sb20 4.64 7.99 14.36; Sb73 2.00 3.53 18.96; C74 4.55 7.68 18.54; H75 5.33 8.44 18.61; H76 3.57 8.17 18.49; H77 4.59 7.04 19.43; C78 0.91 1.82 18.18; H79 1.49 1.41 17.36; H80 0.81 1.09 18.98; H81 -0.08 2.13 17.83; C82 3.90 2.47 18.86; H83 4.05 2.08 17.85; H84 4.72 3.14 19.11; H85 3.87 1.65 19.57"}, "run_times": ["relaxations with the learned potential PET-MAD and D3(BJ) (72 atoms): 26 s on 8 vCPUs (AMD EPYC).", "search for the step's paths with the learned potential PET-MAD and D3(BJ) (85 atoms): 3,075 s on 16 vCPUs (AMD EPYC).", "r²SCAN+rVV10 relaxation in our DFT code, with the learned potential PET-MAD choosing the steps, 7 runs (72 to 85 atoms): 97 to 245 s each on 16 vCPUs (AMD EPYC, Intel Xeon).", "r²SCAN+rVV10 single point in our DFT code, with a search for lower electronic states, 10 runs (72 to 85 atoms): 149 to 490 s each on 16 vCPUs (AMD EPYC, AMD EPYC 9755, Intel Xeon).", "r²SCAN+rVV10 relaxation of a molecule in our DFT code, with the learned potential PET-MAD choosing the steps (13 atoms): 42 s on 8 vCPUs (AMD EPYC).", "r²SCAN+rVV10 single point of a molecule in our DFT code, with a search for lower electronic states (13 atoms): 45 s on 8 vCPUs (AMD EPYC).", "r²SCAN+rVV10 search for saddles and their ends in our DFT code, with the learned potential PET-MAD choosing the steps (85 atoms): 3,647 s on 16 vCPUs (Intel Xeon).", "search for the lowest product with the learned potential PET-MAD and D3(BJ) (85 atoms): 331 s on 16 vCPUs (AMD EPYC).", "rev-vdW-DF2 single point in our DFT code, with a search for lower electronic states, 2 runs (72 to 85 atoms): 105 to 177 s each on 16 vCPUs (AMD EPYC, Intel Xeon).", "RPBE single point in our DFT code, with a search for lower electronic states, 2 runs (72 to 85 atoms): 195 to 258 s each on 16 vCPUs (Intel Xeon, Intel Xeon Platinum 8488C).", "HSE06-D3(BJ) single point in our DFT code, with a search for lower electronic states, 2 runs (72 to 85 atoms): 28 to 31 s each on one H100.", "ωB97M-V single point in our DFT code, with a search for lower electronic states (85 atoms): 97 s on one H100.", "rev-vdW-DF2 single point of a molecule in our DFT code, with a search for lower electronic states (13 atoms): 38 s on 8 vCPUs (Intel Xeon).", "RPBE single point of a molecule in our DFT code, with a search for lower electronic states (13 atoms): 15 s on 8 vCPUs (Intel Xeon).", "HSE06-D3(BJ) single point of a molecule in our DFT code, with a search for lower electronic states (13 atoms): 32 s on 8 vCPUs (Intel Xeon).", "rev-vdW-DF2 single points on 3 structures in our DFT code, with a search for lower electronic states (85 atoms): 339 s on 16 vCPUs (AMD EPYC).", "RPBE single points on 3 structures in our DFT code, with a search for lower electronic states (85 atoms): 389 s on 16 vCPUs (AMD EPYC).", "HSE06-D3(BJ) single points on 3 structures in our DFT code, with a search for lower electronic states (85 atoms): 87 s on one H100.", "r²SCAN+rVV10 force constants by finite differences in our DFT code, 4 runs (72 to 85 atoms): 1,017 to 8,751 s each on 16 vCPUs (AMD EPYC, Intel Xeon).", "r²SCAN+rVV10 force constants by finite differences in our DFT code (13 atoms): 447 s on 8 vCPUs (AMD EPYC 9755)."]}